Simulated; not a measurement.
{"formula": "GeO2", "space_group": "P4_2/mnm", "property": "point defect", "of": {"defect": "O vacancy"}, "method": {"name": "HSE06 supercell at one k-point, with the atoms held where r²SCAN left them after a search in PBEsol, and corrected for its size", "program": "VASP 6.6.1, with our DFT code for the band gap and the permittivities, and pydefect 0.10.1 for the correction", "known_error": "Seven anion vacancies' levels were 0.5 eV from measured ones on average."}, "notes": ["Charges from +2 to 0 were calculated, in a supercell of 96 atoms whose images lie 10.5 Å apart. There, at one mean-value k-point, away from Γ, VASP relaxed seven defect structures with PBEsol, and then, with r²SCAN, the best at each charge that the defect held. A relaxation stops, often at its first step in the second functional, once it is predicted to gain under 4 meV more in the first or 8 meV in the second, and that gain is counted. One that runs out of steps may have up to 50 meV left. The size correction (after Kumagai and Oba) uses a static permittivity of 10.4 to 14.1 by axis.", "The remaining notes are on the crystal's structure and ground state.", "The gap in r²SCAN is typically 20 to 30% too narrow, by our tests."], "caution": "Some of these results are doubtful; see the notes after them.", "values": {"host_band_gap_eV": 3.73, "stable_charges": [2, 0], "further_charges_may_be_stable": true, "transition_levels": [{"charges": "+2/0", "above_valence_band_eV": 2.55, "below_conduction_band_eV": 1.19}]}, "structure": {"cell": {"a": 4.411, "c": 2.87}, "sites": [["Ge", "2a", 0, 0, 0], ["O", "4f", 0.306, 0.306, 0]], "relaxed_in": "r²SCAN", "starting_structure": "a calculated one from the Materials Project"}, "ground_state": {"method": "r²SCAN", "program": "our DFT code", "energy_above_hull_meV_per_atom": 0, "magnetic_order": "none"}, "notes_on_the_results": {"notes": ["VASP then ran HSE06 on three of the defect's structures and on the perfect cell, with the atoms held. Those are the states that were stable in r²SCAN or might become so, and the hybrid hasn't tested any other charge. The valence-band top is the perfect cell's highest level, moved by r²SCAN's step from its k-point to the true top, and the gap of 3.7 eV is HSE06's by our DFT code.", "As the Fermi level rises through the gap, the defect's charge goes from +2 to 0. (+2/0) lies 2.55 eV above the valence-band top and 1.19 eV below the conduction-band bottom. It takes more than one electron at once, but there the charge +1 lies 0.08 eV higher, so near that a negative U isn't shown. No negative state was found to be stable in the gap.", "Counting from the valence-band top, the study from r²SCAN's energies, in the same gap, has (+2/0) at 2.46 eV.", "At a charge of +2, its 3 nearest Ge (at first 1.88 to 1.91 Å away) move about 0.25 Å outwards. At a charge of 0, its 3 nearest Ge (at first 1.88 to 1.91 Å away) move by up to 0.1 Å outwards and 0.1 Å inwards.", "No run was made at a negative charge, since the search stops where PBEsol shows no level of the defect's own for more electrons, so such a state isn't ruled out.", "HSE06 often makes so wide a gap too narrow, by a few tenths of an eV or, in the widest, by over 2 eV, so levels may lie further from one edge or both than is given, and one just inside the true gap may be missed.", "The remaining notes are on the crystal's structure and ground state.", "The crystal's relaxation began in space group Pnnm with 6 atoms in the primitive cell, and ended within 0.03 Å of the higher symmetry of space group P4_2/mnm."]}, "run_times": {"this_property": ["Our DFT code, r²SCAN single point (6 atoms, 160 k-points): 4 s on 4 vCPUs (AMD EPYC).", "Our DFT code, HSE06 single point (6 atoms, 200 k-points): 8 s on 16 vCPUs (AMD EPYC).", "Our DFT code, r²SCAN single point with band energies (6 atoms, 490 k-points, bands at 4 k-points): 6 s on 4 vCPUs (AMD EPYC).", "Our DFT code, r²SCAN DFPT Γ-point phonons, permittivity and Born charges with their ground state (6 atoms, 250 k-points, further k-points of its own for the field's response): 23 s on 4 vCPUs (AMD EPYC).", "pydefect, finite-size charge corrections, 8 runs: 2 to 3 s each on 4 vCPUs (AMD EPYC), summing to 22 s.", "Its runs, timed or not, include those on the perfect crystal, and the semilocal search for the defect's structures."]}}